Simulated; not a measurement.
{"formula": "Ca2MnSnCl8", "space_group": "P2/m", "property": "relaxed structure and formation energy", "method": {"name": "r²SCAN+U+rVV10 (U = 1.7 eV on Mn)", "program": "dft", "known_error": "On oxides and halides with a U in our tests, it missed measured formation enthalpies by 0.03 eV per atom and volumes by 2% on average. Its competing phases and elements may have used any of our builds. Put on one zero, their energies agreed within 0.13 meV per atom in nine of ten, but about one magnetic run in fifty ended in another state."}, "notes": ["A learned potential took the relaxation's first steps, and DFT finished it. No distortion of lower symmetry was looked for, except any that an order of spins or orbitals brings, so the crystal may be unstable against one.", "The values with spin–orbit coupling rest on a further run, with no atom moved and the spins started along c. All the others leave it out.", "The hull is built from a list of measured and predicted phases of these elements, in the same method. Most of those were relaxed by a learned potential and then loosely by DFT, which in a few left the potential's cell as it was.", "The energies of the metals with a U, and of O₂, F₂ and Cl₂, each have a shift that is fitted to measured formation enthalpies.", "A label such as Cl1 counts that element's sites, in the structure's order.", "The formation energy is relative to fcc Ca, Mn's fitted energy, grey Sn and Cl₂'s fitted energy.", "Our list of phases has no other structure of this formula, so none was compared.", "Its gap is called direct or indirect in the zone of the magnetic cell, which is twice as large as the crystal's primitive cell and folds its bands.", "In our tests on five chlorides and bromides, the gap in r²SCAN with a U was up to 1.5 eV too narrow.", "r²SCAN+U+rVV10 can choose the wrong magnetic order, or give one to a crystal that really has none."], "structure": {"cell": {"a": 6.098, "b": 8.199, "c": 6.391, "beta": 90.14}, "sites": [["Ca", "2i", 0, 0.2407, 0], ["Mn", "1g", 0.5, 0, 0.5], ["Sn", "1h", 0.5, 0.5, 0.5], ["Cl", "2m", 0.25, 0, 0.8277], ["Cl", "2n", 0.2351, 0.5, 0.8561], ["Cl", "4o", 0.2656, 0.2259, 0.3453]], "relaxed_in": "r²SCAN+U+rVV10 (U = 1.7 eV on Mn)", "before_relaxation": {"source": "a calculated one from the Alexandria database", "space_group": "P2/m", "cell": {"a": 6.26, "b": 8.294, "c": 6.48, "beta": 90.35}, "sites": [["Ca", "2i", 0, 0.2396, 0], ["Mn", "1g", 0.5, 0, 0.5], ["Sn", "1h", 0.5, 0.5, 0.5], ["Cl", "2m", 0.2334, 0, 0.8147], ["Cl", "2n", 0.2172, 0.5, 0.8402], ["Cl", "4o", 0.2838, 0.2235, 0.333]]}}, "values": {"formation_energy_eV_per_atom": -2.026, "energy_above_hull_meV_per_atom": 36, "band_gap_eV": 3.51, "gap_is_direct": false, "least_direct_gap_eV": 3.57, "density_g_per_cm3": 2.79, "volume_Å3_per_atom": 26.63, "magnetic_order": "antiferromagnetic", "kind_of_order_is_decided_in_this_method": true, "net_moment_μB_per_formula_unit": 0.0, "formation_energy_with_spin_orbit_eV_per_atom": -2.023, "band_gap_with_spin_orbit_eV": 3.45, "dimensions_of_bonding": 3, "is_polar": false, "nearest_neighbours_Å": {"Mn–Cl": 2.54, "Ca–Cl": 2.73, "Sn–Cl": 2.79}, "neighbours": {"Ca": "6 Cl (4 at 2.73 and 2 at 2.74 Å) [CaCl₆ octahedron, angles 77 to 98°]", "Mn": "6 Cl (4 at 2.54 and 2 at 2.59 Å) [MnCl₆ octahedron, angles 86 to 94°]", "Sn": "6 Cl (2 at 2.79 and 4 at 2.84 Å) [SnCl₆ octahedron, angles 75 to 105°]", "Cl1": "1 Mn at 2.59 Å and 2 Ca at 2.73 Å", "Cl2": "2 Ca at 2.73 Å and 1 Sn at 2.79 Å", "Cl3": "1 Mn at 2.54 Å, 1 Ca at 2.74 Å and 1 Sn at 2.84 Å"}, "shortest_distances_of_other_pairs_Å": {"Ca–Ca": 3.95}, "lowest_mixture_of_other_formulas": [{"formula": "CaCl2", "space_group": "Pbca", "share_of_atoms": 0.5, "formation_energy_eV_per_atom": -2.734, "structure_is_by_analogy": true}, {"formula": "MnCl2", "space_group": "R-3m", "share_of_atoms": 0.25, "formation_energy_eV_per_atom": -1.635, "structure_is_from": "the Materials Project"}, {"formula": "SnCl2", "space_group": "Pnma", "share_of_atoms": 0.25, "formation_energy_eV_per_atom": -1.144, "structure_is_from": "the Materials Project"}], "energy_above_that_mixture_meV_per_atom": 36}, "notes_on_the_results": {"notes": ["The lowest orders that were compared lie within 1 meV per magnetic atom of each other, so in this method the crystal would order only below about 10 K, if at all, unless other pairs of spins couple more strongly.", "Through its 6 Cl, Ca shares edges with 2 Ca, and corners with 4 Mn and 4 Sn. Through its 6 Cl, Mn shares edges with 2 Sn, and corners with 8 Ca. Through its 6 Cl, Sn shares edges with 2 Mn, and corners with 8 Ca.", "The CaCl₂ in the mixture lies 10 meV per atom below a measured form, which is in space group Pnnm (COD 1011280).", "Occupations of the d shells' natural orbitals, out of 1 for each spin, with U = 1.7 eV on Mn: Mn, majority 1.00 × 3, 0.99 × 2 and minority 0.09, 0.08, 0.03, 0.02 × 2."]}, "run_times": {"relaxation_and_ground_state": ["The learned potential PET-OMat, first guess at the structure, which DFT may not use (12 atoms): 8 s on 4 vCPUs (Intel Xeon).", "r²SCAN+U+rVV10 single point, 5 runs (12 atoms, spin-polarised): from 14 s to 17 s (both of those: 36 k-points, light settings) on 4 vCPUs (Intel Xeon), summing to 79 s.", "r²SCAN+U+rVV10 single point, 9 runs (spin-polarised): from 6 s (24 atoms, 18 k-points, light settings) to 26 s (12 atoms, 108 k-points) on 16 vCPUs, summing to 1.8 min.", "r²SCAN+U+rVV10 relaxation (12 atoms, 36 k-points, spin-polarised, 5 steps): 12 s on 16 vCPUs (Intel Xeon).", "r²SCAN+U+rVV10 single point with band energies, 3 runs (24 atoms, spin-polarised): from 19 s (12 k-points, bands at 12 k-points) to 48 s (54 k-points, bands at 21 k-points) on 16 vCPUs (Intel Xeon), summing to 1.7 min.", "r²SCAN+U+rVV10+SOC single point with band energies (24 atoms, 12 k-points, bands at 12 k-points): 44 s on 16 vCPUs (Intel Xeon).", "Together these used 78 vCPU-minutes."]}}